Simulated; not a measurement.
{"formula": "YPtSb", "space_group": "F-43m", "property": "the band gap in the modified Becke–Johnson potential, a semilocal stand-in for a hybrid", "method": {"name": "the mBJ potential, starting from the crystal as relaxed in r²SCAN", "program": "VASP 6.6.1", "run_in": "mBJ", "in_general": "Tran and Blaha's potential (2009) is made for gaps. It is self-consistent on the ground state's structure and magnetic order, without spin–orbit coupling. In our tests against measured gaps, it erred by 0.2 eV without bias for 29 common s–p semiconductors, where r²SCAN was 0.55 too low. mBJ averaged 0.7 too low for wide-gap insulators, 0.4 for empty d shells and 1.3 for copper(I). Open d shells can be far off. VASP gives the potential and its levels, and our own scripts find the band edges.", "caveats": ["The authors of mBJ fitted its two parameters to the measured band gaps of 23 solids, and this crystal may have been among them."]}, "values": {"band_gap_in_mBJ_in_eV": 0.45, "excess_of_the_least_direct_gap_over_the_band_gap_in_mBJ_in_eV": 0}, "structure": {"cell": {"a": 6.585}, "sites": [["Y", "4a", 0, 0, 0], ["Pt", "4c", 0.25, 0.25, 0.25], ["Sb", "4b", 0.5, 0.5, 0.5]], "relaxed_in": "r²SCAN", "starting_structure": "a measured one from the Crystallography Open Database"}, "notes_on_the_results": {"notes": ["Band gap in mBJ, by VASP, on the structure that r²SCAN gave: 0.45 eV, direct, at Γ.", "The potential's strength c, which follows from the cell's mean of |∇ρ|/ρ, is 1.21. Becke and Johnson's own potential has c = 1.", "Band gap in r²SCAN itself, by our DFT code in the ground state: 0.46 eV, direct, at Γ."]}, "run_times": {"this_calculation": ["VASP, mBJ ground state and band-edge search (3 atoms, 7×7×7 k-mesh): 52 s on 16 vCPUs (AMD EPYC)."]}}